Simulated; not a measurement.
{"formula": "LiBH4", "space_group": "Pnma", "property": "spin–orbit splittings at the band edges", "method": {"name": "r²SCAN with spin–orbit coupling", "program": "dft", "known_error": "In our tests on 11 semiconductors with no atom heavier than tellurium, r²SCAN's split-off energies were typically 5% under the measured ones (in Carrier and Wei, arXiv:cond-mat/0403409), while its gaps are usually too narrow, and its spin splittings have had only one test against measurement (Sakano et al., arXiv:1205.3005)."}, "notes": ["The bands, and so the gap, were made self-consistent with spin–orbit coupling, with no atom moved.", "The crystal has an inversion, which with time reversal keeps every level twofold, so no band's spins are split.", "The remaining notes are on the crystal's structure and ground state.", "The gap in r²SCAN is typically 20 to 30% too narrow, by our tests."], "structure": {"cell": {"a": 7.189, "b": 4.369, "c": 6.548}, "sites": [["Li", "4c", 0.1563, 0.25, 0.1138], ["B", "4c", 0.3105, 0.25, 0.4257], ["H", "4c", 0.4038, 0.25, 0.2695], ["H", "4c", 0.4105, 0.25, 0.5757], ["H", "8d", 0.2099, 0.0258, 0.4243]], "relaxed_in": "r²SCAN", "starting_structure": "a calculated one from the Materials Project"}, "values": {"r²SCAN_gap_without_the_coupling_eV": 7.61, "r²SCAN_gap_with_the_coupling_eV": 7.61, "valence_top_at": "Γ", "conduction_bottom_at": "Γ", "valence_spin_splitting_meV": 0, "valence_spin_splitting_coefficient_α_eV_Å": 0, "conduction_spin_splitting_meV": 0, "conduction_spin_splitting_coefficient_α_eV_Å": 0}, "ground_state": {"method": "r²SCAN", "program": "dft", "energy_above_hull_meV_per_atom": 0, "magnetic_order": "none"}, "notes_on_the_results": {"notes": ["Without the coupling, neither edge is a threefold level that lies clear of the other bands, so no split-off energy is given."]}, "run_times": {"this_property": ["r²SCAN+SOC single point with band energies (24 atoms, 48 k-points, with a search for the band edges over many further k-points): 6 s on 16 vCPUs (AMD EPYC)."]}}